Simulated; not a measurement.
{"material": "amorphous Si₆₁Y₃₉ oxynitride with 20% N", "nominal_atomic_percent": {"N": 12.43, "O": 49.71, "Si": 23.1, "Y": 14.77}, "how_its_cells_were_made": "The learned potential PET-MAD-S 1.6 cooled 6 melts of about 102 atoms (starting temperature 3900 to 4300 K) at 85 to 94 K/ps, with its pressure corrected to DFT's, to 45% of their starting temperature, and then to 300 K in a few ps. VASP, in r²SCAN+rVV10 without spin, then relaxed each glass's atoms and volume at 0 K. Springs kept the hot anions from pairing. So fast a quench leaves more disorder than a real glass has, and the composition may really crystallise or unmix.", "cell": "Number 5 of 6. One cell's values scatter about the glass's.", "atoms_in_the_cell": {"N": 13, "O": 51, "Si": 24, "Y": 15}, "structure": {"method": "A learned potential's quench, last relaxed in r²SCAN+rVV10 by our DFT code.", "cubic_cell_side_angstrom": 11.072, "positions_angstrom": {"N": [[6.13, 7.0, 0.52], [10.15, 2.18, 2.34], [7.03, 8.21, 8.78], [4.98, 5.3, 2.7], [7.42, 10.47, 7.06], [9.94, 5.72, 8.39], [5.8, 5.17, 5.43], [4.89, 2.76, 3.89], [5.38, 10.1, 1.07], [6.66, 8.67, 2.65], [1.25, 7.4, 3.05], [6.08, 2.87, 9.86], [2.02, 2.64, 2.27]], "O": [[9.92, 0.33, 7.15], [0.6, 2.69, 4.58], [0.44, 4.75, 3.03], [3.28, 4.7, 4.75], [9.78, 0.1, 4.1], [9.71, 8.26, 3.98], [9.27, 9.66, 8.89], [7.68, 8.09, 6.09], [7.98, 0.97, 9.07], [8.26, 4.57, 9.86], [1.93, 9.59, 7.79], [5.21, 0.32, 9.86], [5.22, 8.72, 6.92], [2.97, 7.4, 5.81], [0.77, 9.36, 5.31], [1.48, 0.65, 6.16], [6.64, 4.39, 0.86], [5.84, 0.19, 3.7], [9.08, 7.42, 10.5], [4.02, 6.72, 8.72], [1.87, 3.06, 7.2], [3.9, 7.92, 1.49], [9.28, 3.24, 7.54], [3.33, 9.98, 5.63], [5.96, 1.85, 1.69], [3.14, 9.87, 10.26], [1.56, 5.83, 0.8], [4.94, 4.39, 7.94], [10.36, 9.49, 1.28], [1.1, 0.06, 1.26], [8.3, 2.49, 0.37], [7.61, 6.11, 2.63], [7.35, 5.14, 7.6], [7.87, 9.54, 11.06], [0.59, 9.96, 10.05], [7.73, 2.04, 3.76], [10.6, 7.89, 6.95], [0.96, 5.8, 6.71], [10.05, 0.81, 11.03], [1.08, 6.82, 9.19], [3.91, 1.46, 7.06], [10.22, 6.39, 1.54], [3.48, 0.94, 0.83], [7.95, 0.05, 2.18], [4.87, 8.11, 4.41], [1.91, 0.86, 8.91], [10.75, 3.5, 11.03], [6.56, 2.73, 6.61], [2.37, 0.22, 3.37], [3.39, 2.78, 9.33], [4.25, 4.79, 10.61]], "Si": [[7.31, 3.57, 10.72], [1.91, 10.34, 9.22], [10.97, 10.59, 0.28], [8.69, 10.98, 8.11], [5.49, 8.36, 1.36], [4.27, 10.83, 11.03], [8.32, 8.65, 9.77], [0.1, 6.65, 7.85], [8.95, 1.11, 3.15], [6.82, 8.89, 7.25], [6.34, 5.75, 1.69], [4.84, 4.43, 4.23], [6.14, 1.79, 3.32], [6.23, 4.26, 6.77], [9.94, 2.34, 0.62], [1.83, 10.17, 6.25], [8.81, 4.59, 8.23], [6.44, 10.32, 2.52], [4.12, 8.57, 5.76], [2.24, 1.0, 1.95], [4.69, 3.7, 9.47], [0.51, 3.09, 3.0], [2.75, 1.99, 8.05], [0.63, 6.14, 2.11]], "Y": [[7.17, 0.53, 11.04], [2.94, 6.92, 10.54], [3.38, 6.86, 3.38], [2.79, 2.0, 4.89], [6.84, 7.07, 4.43], [3.09, 5.55, 6.97], [9.43, 9.53, 5.78], [10.55, 5.66, 10.53], [10.9, 2.2, 6.6], [0.5, 9.71, 3.14], [6.01, 1.11, 7.84], [4.29, 3.29, 1.42], [0.27, 7.05, 5.02], [8.71, 7.99, 1.61], [6.09, 6.37, 9.35]]}}, "density": {"method": "The volume that VASP's r²SCAN+rVV10 gave after the learned potential's quench.", "known_error": "It was 4% from the measured density (root mean square) in 45 oxide glasses and dense films.", "g_per_cm3": 3.68}, "thermal_conductivity": {"method": "Calculated by the harmonic theory of Allen and Feldman, in r²SCAN+rVV10 without spin, by our plane-wave PAW DFT code. That relaxed the cell's atoms again at its volume, to 0.003 eV/Å, and found its force constants by perturbation theory, at 500 eV and Γ. They were interpolated to 4×4×4 wavevectors, with the long-ranged forces of the Born charges. A mode's diffusivity sums its couplings to the others by the heat flux, and we gave that sum's delta function a Gaussian's standard deviation of 1.3 meV, which is four spacings of the lower half of the modes. The modes have Bose–Einstein statistics, and the structure is frozen at every temperature. Anharmonicity, the long free paths of sound waves, any electrons' heat and a film's interfaces are left out.", "known_error": "It usually reads low, and it failed its check on films. For about 55 bulk oxide glasses at room temperature, it gave a median 0.8 of the measured value, and 0.65 to 1.1 for eight in ten. About a quarter of those were measured as diffusivities, which we multiplied by our own heat capacities. For 19 oxide and nitride films the median was 0.8 too, but that range was 0.5 to 1.6, and it predicted the changes between one laboratory's films no better than assuming none. In–Zn and In–Ga–Zn oxides read 0.45 to 0.75, and no oxide of Hf or Zr could be checked. Other temperatures are nearly unchecked, and the cold values can be much lower still, as Si₃N₄'s was at 100 K.", "cautions": ["Some of these results are doubtful; see the notes after them."], "at_300_k_w_per_m_k": 0.76, "along_x_y_and_z_at_300_k_w_per_m_k": [0.785, 0.68, 0.815], "by_temperature_w_per_m_k": {"100 K": 0.396, "150 K": 0.538, "200 K": 0.636, "250 K": 0.707, "300 K": 0.76, "400 K": 0.832, "500 K": 0.875, "600 K": 0.904}, "notes_on_the_results": {"cautions": ["In this cell, some interpolated modes away from Γ are imaginary, and are left out."]}}, "dielectric_response": {"method": "Perturbation theory in r²SCAN+rVV10 by our DFT code, on a shifted 2×2×2 mesh, with the ions' part from the harmonic modes at Γ. One soft mode can dominate that part in a cell.", "known_error": "These weren't themselves checked against measurements. In 356 oxide cells both constants were a median 2% above those of a method in VASP, whose static constant erred by about 25% against measured oxides. That one was 1.6 to 1.8 times too high for five of nine films with much La or Zr, and only 0.4 to 0.6 of the four highest measured constants, those of Nb₂O₅, SrTa₂O₆, LaLuO₃ and a bismuth borate.", "electronic_dielectric_constant": 3.24, "static_dielectric_constant": 10.8, "mean_born_charges_e": {"N": -2.33, "O": -1.98, "Si": 3.19, "Y": 3.63}}, "run_times": ["r²SCAN+rVV10 relaxation, perturbation theory with a field and Allen–Feldman sums in our DFT code (103 atoms): 466 s on 16 vCPUs (AMD EPYC)."]}